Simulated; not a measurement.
{"formula": "Na3VSe4", "space_group": "P-43m", "property": "spin–orbit splittings at the band edges", "method": {"name": "r²SCAN with spin–orbit coupling", "program": "dft", "known_error": "In our tests on 11 semiconductors with no atom heavier than tellurium, r²SCAN's split-off energies were typically 5% under the measured ones (in Carrier and Wei, arXiv:cond-mat/0403409), while its gaps are usually too narrow, and its spin splittings have had only one test against measurement (Sakano et al., arXiv:1205.3005)."}, "notes": ["The bands, and so the gap, were made self-consistent with spin–orbit coupling, with no atom moved.", "The remaining notes are on the crystal's structure and ground state.", "The gap in r²SCAN+rVV10 is typically 20 to 30% too narrow, by our tests."], "values": {"r²SCAN_gap_without_the_coupling_eV": 1.83, "r²SCAN_gap_with_the_coupling_eV": 1.81, "valence_top_at": "M", "conduction_bottom_at": "Γ", "valence_split_off_energy_eV": 0.17, "valence_spin_splitting_meV": 0, "valence_spin_splitting_coefficient_α_eV_Å": "under 0.05", "conduction_spin_splitting_meV": 0}, "structure": {"cell": {"a": 6.999}, "sites": [["Na", "3c", 0, 0.5, 0.5], ["V", "1b", 0.5, 0.5, 0.5], ["Se", "4e", 0.3112, 0.3112, 0.3112]], "relaxed_in": "r²SCAN+rVV10", "starting_structure": "a calculated one from the Open Quantum Materials Database"}, "ground_state": {"method": "r²SCAN+rVV10", "program": "dft", "energy_above_hull_meV_per_atom": 101, "magnetic_order": "none"}, "notes_on_the_results": {"notes": ["Without the coupling, the valence edge at M has three levels within 212 meV. With it, the second pair of levels there lies 179 meV lower than the first, and the third 315 meV lower. That fits one threefold level which the crystal field has split, with a split-off energy of 171 meV, though the levels' orbitals weren't examined.", "Without the coupling, the conduction edge isn't a threefold level that lies clear of the other bands, so it gets no split-off energy.", "Spins at the valence edge: the band's two branches lie within 1 meV of each other. Near M they have no splitting that is linear in k, or one with a coefficient under 0.05 eV Å. The fit gives about 0.027, which is too small to be resolved here.", "Spins at the conduction edge: the band's two branches lie within 1 meV of each other. At Γ the level is fourfold, or nearly, so no one linear coefficient describes it.", "The remaining notes are on the crystal's structure and ground state.", "The crystal lies 101 meV per atom above another structure of this formula, one from our own calculations in space group P-42_1c."]}, "run_times": {"this_property": ["r²SCAN single point, 2 runs (8 atoms): 9 s (32 k-points) and 11 s (108 k-points) on 4 vCPUs (Intel Xeon).", "r²SCAN single point with band energies, 2 runs (8 atoms, 32 k-points): 10 s (bands at 6 k-points) and 23 s (bands at 19 k-points) on 4 vCPUs (Intel Xeon).", "r²SCAN+SOC single point with band energies (8 atoms, 32 k-points, with a search for the band edges over many further k-points): 24 s on 16 vCPUs (Intel Xeon).", "Together these used 9.9 vCPU-minutes."]}}